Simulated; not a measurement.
{"formula": "Tl2Zn(SO4)2·6H2O", "space_group": "P2_1/c", "property": "surface energy and band edges", "of": {"face": "(1 0 0)", "termination": "O, with O at 0.11 Å and TlH at 0.38 Å beneath it as cut"}, "method": {"name": "r²SCAN on a slab, with HSE06 for the band edges that are marked so", "program": "dft", "known_error": "In our tests on ten faces, ionisation energies were on average 0.4 eV off in HSE06 and 0.8 in r²SCAN, and up to 1.1 and 1.7 too low (MgO), and seven faces' affinities 0.3 and 0.4 eV off on average, and up to 0.9 and 1.2; the surface energy is untested."}, "notes": ["The band edges are the crystal's own, and leave out the face's states in the gap.", "The cut breaks 10.7 Tl–O (2.95 to 3.15 Å) bonds per nm², besides 3.6 H···O (1.77 Å) hydrogen bonds, for the two new faces together.", "The slab is bare and stoichiometric. A learned potential (PET-OMat) chose its cut and starting positions, from which r²SCAN relaxed it, with its middle held. A reconstruction may have been missed.", "The remaining notes are on the crystal's structure and ground state.", "The gap in r²SCAN is typically 20 to 30% too narrow, by our tests.", "With spin–orbit coupling a gap in r²SCAN is usually too narrow, so it needn't be nearer the real one than the gap without."], "caution": "The crystal's structure or ground state is in some doubt; see the notes after the results.", "values": {"surface_energy_J_per_m2": 0.21, "ionisation_energy_eV": 7.04, "electron_affinity_eV": 1.91, "ionisation_energy_hse06_eV": 7.65, "electron_affinity_hse06_eV": 1.58, "gap_at_face_eV": 4.82, "filled_surface_states_above_valence_top_eV": 0.2, "empty_surface_states_below_conduction_bottom_eV": 0.12, "tensile_surface_stress_averaged_over_directions_N_per_m": 0.1, "outer_atoms_move_out_from_slab_middle_A": {"O": -0.14}}, "structure": {"cell": {"a": 6.227, "b": 12.331, "c": 9.133, "beta": 105.96}, "sites": [["Tl", "4e", 0.3492, 0.1498, 0.6334], ["Zn", "2a", 0, 0, 0], ["H", "4e", 0.0048, 0.6886, 0.6472], ["H", "4e", 0.0711, 0.5982, 0.7729], ["H", "4e", 0.0917, 0.1253, 0.2483], ["H", "4e", 0.3209, 0.0925, 0.216], ["H", "4e", 0.3219, 0.6441, 0.5254], ["H", "4e", 0.3392, 0.5585, 0.4036], ["S", "4e", 0.2661, 0.6345, 0.0929], ["O", "4e", 0.0274, 0.1136, 0.8295], ["O", "4e", 0.0526, 0.6734, 0.1179], ["O", "4e", 0.1646, 0.1122, 0.1677], ["O", "4e", 0.2226, 0.5673, 0.9539], ["O", "4e", 0.3002, 0.5666, 0.4999], ["O", "4e", 0.3889, 0.5671, 0.225], ["O", "4e", 0.4077, 0.7289, 0.0805]], "relaxed_in": "r²SCAN", "starting_structure": "a calculated one from the Materials Project", "slab": {"atoms": 186, "thickness_A": 18.0, "surface_cell": {"a": 9.13, "b": 12.33, "gamma": 90.0}}}, "ground_state": {"method": "r²SCAN", "program": "dft", "energy_above_hull_meV_per_atom": 0, "magnetic_order": "none"}, "notes_on_the_results": {"notes": ["The values leave out spin–orbit coupling, which takes the crystal's gap from 5.13 to 4.84 eV, and can move both band edges.", "The remaining notes are on the crystal's structure and ground state.", "The ground state's band edges weren't searched for again with spin–orbit coupling, so its gap with that may be too wide."]}, "run_times": {"this_property": ["The learned potential PET-OMat, first guess at the structure, which DFT may not use (62 atoms): 26 s on 4 vCPUs (AMD EPYC).", "The learned potential PET-OMat, screening and relaxations of candidate slabs, 4 runs: from 4.7 min (at most 128 atoms, 1 face) to 20 min (at most 200 atoms, 7 faces) on 16 vCPUs (AMD EPYC), summing to 46 min.", "r²SCAN relaxation in a fixed cell, 6 runs (cell with vacuum): from 23 s (62 atoms, 6 k-points, 9 steps) to 4.9 min (124 atoms, 6 k-points, 18 steps) on 16 vCPUs, summing to 15 min.", "r²SCAN single point, 11 runs: from 9 s (124 atoms, 2 k-points, cell with vacuum) to 95 s (124 atoms, 6 k-points, cell with vacuum) on 16 vCPUs, summing to 9.2 min.", "r²SCAN single point (62 atoms, 4 k-points, cell with vacuum): 56 s on 4 vCPUs (Intel Xeon).", "r²SCAN single point with band energies, 5 runs: from 14 s (62 atoms, 12 k-points, bands at 1 k-point) to 4.3 min (186 atoms, 8 k-points, bands at 14 k-points, cell with vacuum) on 16 vCPUs (Intel Xeon), summing to 11 min.", "HSE06 single point with band energies (62 atoms, 12 k-points, bands at 4 k-points): 53 s on 32 vCPUs (Intel Xeon).", "HSE06 single point, 3 runs (cell with vacuum): from 72 s (62 atoms, 4 k-points) to 2.8 min (124 atoms, 2 k-points) on 16 vCPUs (Intel Xeon), summing to 5.4 min.", "Together these used 23 vCPU-hours.", "These runs were for 3 cuts of its faces together."]}}